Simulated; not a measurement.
{"conductor": "CuAl2 (θ phase)", "space_group": "I4/mcm (140)", "shape": "a free-standing (110) film with both faces ending in Al that, as cut, lies 1.35 Å above the next layer, of Al", "atoms_in_the_bare_cut's_repeat": "Al18Cu8", "cover_on_the_upper_face": "F", "nominal_thickness_nm_at_r²SCAN's_lattice": 1.84, "series": ["The (110) films of CuAl2 (θ phase) with both faces ending in Al that, as cut, lies 1.35 Å above the next layer, of Al, with F on the upper face", "Covers on the 1.84 nm (110) film of CuAl2 (θ phase) with both faces ending in Al that, as cut, lies 1.35 Å above the next layer, of Al"], "about": "The ballistic conductance counts the channels that are open along the current, with the atoms at rest. It's the most that this perfect periodic structure could pass, with ideal contacts, and isn't a resistivity: a real line conducts far less once it's longer than a mean free path, and roughness can scatter its surface's states most.", "method": "Plane-wave PAW DFT in VASP, in r²SCAN, PBEsol and RPBE, at 450 eV, with the datasets F, Al and Cu, about 13 Å of vacuum and no dipole correction. The structure is r²SCAN's, and in PBEsol and RPBE it's scaled evenly to that method's own bulk volume, without being relaxed again. The self-consistent run, which gives the work function, has a Gaussian smearing of 0.06 eV, and k-points that span 60 Å or more. In its fixed potential we took the bands and their slopes at 240 k-points in r²SCAN. Our own script then continued each level linearly across its cell of that mesh, found the chemical potential at 300 K, and averaged the number of open channels over the electrons' energies. The bulk's values are calculated likewise, along the same direction. The nominal thickness is that of a layer that holds the conductor's atoms at the bulk's mean volume for an atom. The adsorption energy is over the bare film and half of a molecule of F2, at 0 K and with no zero-point energy, so a negative one binds. 1 fΩ m² is 10⁻¹⁵ Ω m², and one quantum is 77.5 µS.", "structure_found_by": "It's a flat cut through the crystal. It keeps r²SCAN's bulk lattice along its plane, in the shortest repeat. PBEsol relaxed all its atoms, both as cut and from a shaken start with no symmetry. The shaken one ended no lower, to within 8 meV, so r²SCAN then relaxed the other. Longer repeats and other packings weren't searched, so it needn't be the lowest form, and a real film might reconstruct or break up. One F atom in each repeat was then set on the upper face at 6 places in turn, and the whole film was shaken and relaxed in PBEsol. Those ended up to 0.41 eV apart, and r²SCAN relaxed the lowest, in any symmetry that it nearly had and that cost it no energy. Other coverages, other orders and starts beneath the face weren't tried. The cover has one atom in each repeat of the bare film, or 4.9 per nm². It's perfectly ordered, so it changes the bands but scatters nothing. Its atoms lie 4.8 Å apart, in rows that are 4.2 Å apart and run at 0° to [001] and 61° to [1-1-1]. r²SCAN's relaxation has 0.1 eV of smearing, and k-points that span 40 Å or more. With those it also tried a start with parallel moments and one with mixed signs. No moment of 0.1 μB stayed that lowers the cell by 3 meV, so the final runs start with no spin.", "tests": "Our sums gave free electrons' exact conductance within 1% in one, two and three dimensions, but they can miscount at a node or a small gap, usually upwards, unless the mesh there is very fine. Several metals' bulk conductances are within about 1% of those that a second code, our DFT code, gave by another method, and CoSi's and CuAl2's within 3%. A finer mesh moved most tested bulks' by at most about 1%. In seven films, of Cu, Ru, Mo, NiAl, MoP, CoSi and NbAs, a cutoff of 600 eV, 5 Å more vacuum, denser k-points or a finer mesh for the bands moved r²SCAN's conductance by at most 1.1%, its excess energy by 0.4% and its work function by 0.03 eV (0.7%). ", "lab_check": "The conductance hasn't been checked against measurements. The work functions missed our check, on 24 clean faces of ten elements, in films of 1.5 nm or more, against Derry, Kern and Worth's recommended values (as arXiv:1902.07811 quotes them). On average r²SCAN's were 0.28 eV (5.9%) off, PBEsol's 0.20 eV (4.2%) and RPBE's 0.41 eV (8.7%), mostly too low, where our mark was 5%. Their changes between faces were 38 to 43% off, against a mark of 35%, though about 89% had the right sign.", "results": {"r²SCAN": {"ballistic_conductance_along": {"[001]": {"in_quanta_of_2e2_over_h_per_nm_of_width": 14.2, "per_area_of_the_cross_section_per_fOhm_m2": 0.597, "the_bulk's_per_fOhm_m2": 1.11, "over_the_bulk's": 0.536, "over_the_bare_film's": 0.727, "quanta_with_the_chemical_potential_shifted_by_eV": {"-0.2": 15.6, "-0.1": 15.4, "+0.1": 15.0, "+0.2": 15.4}, "conductivity_over_the_bulk's_if_all_states_had_one_lifetime": 0.36}, "[1-1-1]": {"in_quanta_of_2e2_over_h_per_nm_of_width": 13.9, "per_area_of_the_cross_section_per_fOhm_m2": 0.585, "the_bulk's_per_fOhm_m2": 0.955, "over_the_bulk's": 0.612, "over_the_bare_film's": 0.776, "quanta_with_the_chemical_potential_shifted_by_eV": {"-0.2": 15.2, "-0.1": 14.4, "+0.1": 14.4, "+0.2": 14.7}, "conductivity_over_the_bulk's_if_all_states_had_one_lifetime": 0.439}}, "density_of_states_at_the_chemical_potential_per_eV_and_atom_of_the_conductor": 0.313, "the_bulk's_density_of_states": 0.309, "mean_of_the_two_faces'_work_functions_eV": 4.35, "adsorption_energy_eV_per_atom": -4.85}, "PBEsol": {"lengths_scaled_by": 1.0025, "ballistic_conductance_along": {"[001]": {"in_quanta_of_2e2_over_h_per_nm_of_width": 15.1, "per_area_of_the_cross_section_per_fOhm_m2": 0.634, "the_bulk's_per_fOhm_m2": 1.14, "over_the_bulk's": 0.554, "over_the_bare_film's": 0.73, "quanta_with_the_chemical_potential_shifted_by_eV": {"-0.2": 16.0, "-0.1": 15.7, "+0.1": 16.1, "+0.2": 15.5}, "conductivity_over_the_bulk's_if_all_states_had_one_lifetime": 0.37}, "[1-1-1]": {"in_quanta_of_2e2_over_h_per_nm_of_width": 14.8, "per_area_of_the_cross_section_per_fOhm_m2": 0.624, "the_bulk's_per_fOhm_m2": 0.983, "over_the_bulk's": 0.635, "over_the_bare_film's": 0.774, "quanta_with_the_chemical_potential_shifted_by_eV": {"-0.2": 16.0, "-0.1": 15.2, "+0.1": 15.6, "+0.2": 15.2}, "conductivity_over_the_bulk's_if_all_states_had_one_lifetime": 0.452}}, "density_of_states_at_the_chemical_potential_per_eV_and_atom_of_the_conductor": 0.347, "the_bulk's_density_of_states": 0.327, "mean_of_the_two_faces'_work_functions_eV": 4.34, "adsorption_energy_eV_per_atom": -4.58}, "RPBE": {"lengths_scaled_by": 1.0202, "ballistic_conductance_along": {"[001]": {"in_quanta_of_2e2_over_h_per_nm_of_width": 15.4, "per_area_of_the_cross_section_per_fOhm_m2": 0.637, "the_bulk's_per_fOhm_m2": 1.13, "over_the_bulk's": 0.564, "over_the_bare_film's": 0.736, "quanta_with_the_chemical_potential_shifted_by_eV": {"-0.2": 15.6, "-0.1": 15.2, "+0.1": 16.1, "+0.2": 15.1}, "conductivity_over_the_bulk's_if_all_states_had_one_lifetime": 0.367}, "[1-1-1]": {"in_quanta_of_2e2_over_h_per_nm_of_width": 15.3, "per_area_of_the_cross_section_per_fOhm_m2": 0.634, "the_bulk's_per_fOhm_m2": 0.971, "over_the_bulk's": 0.653, "over_the_bare_film's": 0.787, "quanta_with_the_chemical_potential_shifted_by_eV": {"-0.2": 15.9, "-0.1": 15.2, "+0.1": 15.7, "+0.2": 14.9}, "conductivity_over_the_bulk's_if_all_states_had_one_lifetime": 0.451}}, "density_of_states_at_the_chemical_potential_per_eV_and_atom_of_the_conductor": 0.379, "the_bulk's_density_of_states": 0.335, "mean_of_the_two_faces'_work_functions_eV": 4.25, "adsorption_energy_eV_per_atom": -4.35}}, "agreement_on_the_conductance_per_area": {"[001]": {"range_across_methods_as_percent_of_their_mean": 6, "it_is": "below the bulk's in every method"}, "[1-1-1]": {"range_across_methods_as_percent_of_their_mean": 8, "it_is": "below the bulk's in every method"}}, "inside_the_film": {"about": "In r²SCAN. The shares of the conductance along [001] weigh each state by its projections on the atoms' spheres, which favour d orbitals.", "layers": 17, "spacings_of_the_top_layers_in_the_bulk_and_here_A": [[1.349, 1.444], [0.77, 0.65], [0.77, 0.814]], "the_cover": {"atoms_per_nm2": 4.9, "height_over_the_conductor's_highest_atom_A": 1.1, "bonds_within_1.25_times_its_shortest_A": {"Al": [1.85, 1.85]}, "percent_of_the_conductance": 0.7}, "percent_of_the_conductance_by_layer_from_the_top": [["Al2", 3.6], ["Al", 2.1], ["Cu2", 11.4], ["Al", 2.2], ["Al2", 5.6], ["Al", 2.6], ["Cu2", 13.6], ["Al", 2.5], ["Al2", 5.4], ["Al", 2.7], ["Cu2", 14.0], ["Al", 2.9], ["Al2", 5.7], ["Al", 2.5], ["Cu2", 14.2], ["Al", 2.4], ["Al2", 5.9]]}, "structure_in_r²SCAN": {"repeat_A": [[4.7938, 0.0, 0.0], [2.3969, 4.2391, 0.0]], "currents'_directions": {"[001]": [1.0, 0.0, 0.0], "[1-1-1]": [0.492, -0.87, 0.0]}, "atoms_A": [["Al", 4.713, 3.526, 7.569], ["Al", -0.074, 0.79, 7.569], ["Al", 2.319, 2.158, 8.807], ["Cu", 3.518, 4.278, 9.715], ["Cu", 5.915, 4.278, 9.714], ["Al", 4.716, 2.158, 10.412], ["Al", 2.321, 3.503, 11.818], ["Al", 2.318, 0.813, 11.818], ["Al", 4.716, 2.158, 13.14], ["Cu", 5.915, 4.278, 13.927], ["Cu", 3.518, 4.278, 13.927], ["Al", 2.319, 2.158, 14.682], ["Al", 4.713, 3.504, 16.038], ["Al", -0.074, 0.812, 16.038], ["Al", 2.319, 2.158, 17.384], ["Cu", 3.518, 4.278, 18.146], ["Cu", 5.915, 4.278, 18.153], ["Al", 4.716, 2.158, 18.9], ["Al", 2.332, 3.512, 20.257], ["Al", 2.307, 0.804, 20.257], ["Al", 4.716, 2.158, 21.577], ["Cu", 5.915, 4.278, 22.38], ["Cu", 3.518, 4.278, 22.403], ["Al", 2.319, 2.158, 23.041], ["Al", 4.757, 3.457, 24.486], ["Al", -0.118, 0.859, 24.486], ["F", 1.121, 0.038, 25.59]]}, "run_times": ["r²SCAN relaxation of a bulk crystal, in VASP, 4 runs (1 to 6 atoms): 12 to 274 s each on 16 vCPUs (AMD EPYC).", "r²SCAN bands of a bulk crystal, in VASP (6 atoms): 454 s on 32 vCPUs (AMD EPYC).", "PBEsol relaxation of a bulk crystal, in VASP, 4 runs (1 to 6 atoms): 6 to 126 s each on 16 vCPUs (AMD EPYC).", "PBEsol bands of a bulk crystal, in VASP (6 atoms): 163 s on 32 vCPUs (AMD EPYC).", "RPBE relaxation of a bulk crystal, in VASP, 4 runs (1 to 6 atoms): 6 to 134 s each on 16 vCPUs (AMD EPYC).", "RPBE bands of a bulk crystal, in VASP (6 atoms): 176 s on 32 vCPUs (Intel Xeon).", "PBEsol relaxation of a film, in VASP, 9 runs (26 to 27 atoms): 282 to 2,720 s each on 32 vCPUs (AMD EPYC, Intel Xeon).", "r²SCAN relaxation of a film, in VASP, 2 runs (26 to 27 atoms): 836 to 3,890 s each on 32 vCPUs (AMD EPYC, Intel Xeon).", "r²SCAN single point of a film, in VASP, 5 runs (26 to 27 atoms): 450 to 4,232 s each on 32 vCPUs (AMD EPYC, Intel Xeon).", "r²SCAN bands of a film, in VASP, 2 runs (26 to 27 atoms): 4,080 to 5,435 s each on 32 vCPUs (AMD EPYC, Intel Xeon).", "r²SCAN single point of a bulk crystal, in VASP, 2 runs (1 to 6 atoms): 20 to 382 s each on 16 vCPUs (AMD EPYC).", "PBEsol bands of a film, in VASP, 2 runs (26 to 27 atoms): 1,050 to 3,652 s each on 32 vCPUs (AMD EPYC).", "PBEsol single point of a bulk crystal, in VASP, 2 runs (1 to 6 atoms): 5 to 424 s each on 16 vCPUs (AMD EPYC).", "RPBE bands of a film, in VASP, 2 runs (26 to 27 atoms): 1,245 to 2,576 s each on 32 vCPUs (AMD EPYC).", "RPBE single point of a bulk crystal, in VASP, 2 runs (1 to 6 atoms): 37 to 441 s each on 16 vCPUs (AMD EPYC).", "PBEsol relaxation of a film, in VASP, which ended unfinished (27 atoms): 3,475 s on 32 vCPUs (AMD EPYC).", "r²SCAN relaxation of a molecule, in VASP, 2 runs (2 atoms): 22 to 31 s each on 16 vCPUs (AMD EPYC).", "r²SCAN single point of a molecule, in VASP (2 atoms): 42 s on 16 vCPUs (AMD EPYC).", "PBEsol single point of a film, in VASP (26 atoms): 491 s on 32 vCPUs (Intel Xeon).", "PBEsol relaxation of a molecule, in VASP, 2 runs (2 atoms): 6 to 47 s each on 16 vCPUs (AMD EPYC).", "PBEsol single point of a molecule, in VASP (2 atoms): 12 s on 16 vCPUs (AMD EPYC).", "RPBE single point of a film, in VASP (26 atoms): 606 s on 32 vCPUs (AMD EPYC).", "RPBE relaxation of a molecule, in VASP, 2 runs (2 atoms): 8 to 17 s each on 16 vCPUs (AMD EPYC).", "RPBE single point of a molecule, in VASP (2 atoms): 12 s on 16 vCPUs (AMD EPYC)."]}